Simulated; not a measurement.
{"formula": "Cu3TiO4", "space_group": "P2_1/c", "property": "relaxed structure and formation energy", "method": {"name": "r²SCAN+U (U = 1.4 eV on Ti)", "program": "dft", "known_error": "On oxides and halides with a U in our tests, it missed measured formation enthalpies by 0.03 eV per atom and volumes by 1% on average. Its competing phases and elements may have used one too. Put on one zero, their energies agreed within 0.13 meV per atom in nine of ten, but about one magnetic run in fifty ended in another state."}, "notes": ["DFT took every step of the relaxation. No distortion of lower symmetry was looked for, except any that an order of spins or orbitals brings, so the crystal may be unstable against one.", "The hull is built from a list of measured and predicted phases of these elements, in the same method. Most of those were relaxed by a learned potential and then loosely by DFT, which in a few left the potential's cell as it was.", "The energies of the metals with a U, and of O₂, F₂ and Cl₂, each have a shift that is fitted to measured formation enthalpies.", "A label such as Cu1 counts that element's sites, in the structure's order.", "The formation energy is relative to fcc Cu, Ti's fitted energy and O₂'s fitted energy.", "r²SCAN binds monovalent Cu in oxides too weakly against divalent Cu and the metal, by about 0.1 eV for each Cu atom in our test against measurement. So it makes Cu₂O unstable against CuO and Cu, though the real one is stable.", "Its gap is called direct or indirect in the zone of the magnetic cell, which is twice as large as the crystal's primitive cell and folds its bands.", "r²SCAN+U can choose the wrong magnetic order, or give one to a crystal that really has none."], "caution": "Some of these results are doubtful; see the notes after them.", "values": {"formation_energy_eV_per_atom": -1.595, "energy_above_hull_meV_per_atom": 65, "band_gap_eV": 0.77, "gap_is_direct": false, "least_direct_gap_eV": 0.88, "density_g_per_cm3": 5.51, "volume_Å3_per_atom": 11.4, "magnetic_order": "antiferromagnetic", "kind_of_order_is_decided_in_this_method": true, "net_moment_μB_per_formula_unit": 0.0, "dimensions_of_bonding": 3, "is_polar": false, "nearest_neighbours_Å": {"Cu–O": 1.81, "Ti–O": 1.92}, "neighbours": {"Cu1": "6 O (2 at 1.94, 2 at 2.06 and 2 at 2.32 Å) [CuO₆ octahedron, uneven bonds, angles 77 to 103°]", "Cu2": "2 O at 1.81 and 1.84 Å (178° apart) and 2 Cu at 2.92 Å", "Ti": "6 O (2 at 1.92, 2 at 1.99 and 2 at 2.03 Å) [TiO₆ octahedron, angles 81 to 99°]", "O1": "3 Cu (1 at 1.81, 1 at 1.94 and 1 at 2.32 Å) and 1 Ti at 1.92 Å", "O2": "2 Cu at 1.84 and 2.06 Å and 2 Ti at 1.99 and 2.03 Å"}, "shortest_distances_of_other_pairs_Å": {"Cu–Ti": 2.92, "Ti–Ti": 3.06}, "lowest_mixture_of_other_formulas": [{"formula": "CuO", "space_group": "C2/c", "share_of_atoms": 0.5, "formation_energy_eV_per_atom": -0.845, "structure_is_from": "the Materials Project"}, {"formula": "TiO2", "space_group": "I4_1/amd", "share_of_atoms": 0.375, "formation_energy_eV_per_atom": -3.301, "structure_is_from": "the Materials Project"}, {"formula": "Cu", "share_of_atoms": 0.125}], "energy_above_that_mixture_meV_per_atom": 65, "lower_form_from_a_second_start": {"space_group": "Pnnm", "cell": {"a": 5.7, "b": 11.168, "c": 2.946}, "sites": [["Cu", "2a", 0, 0, 0], ["Cu", "4g", 0.3617, 0.2643, 0], ["Ti", "2c", 0, 0.5, 0], ["O", "4g", 0.322, 0.4265, 0], ["O", "4g", 0.403, 0.1032, 0]]}}, "measured": ["Measured on Cu3TiO4 (phase not stated): optical gap 2.15 eV ((Ahν)^1/2 plot, UV-Vis DRS Tauc plot).", "Measured on Cu3TiO4 (phase not stated): optical gap 2.15 eV (powder, Tauc plot with exponent 1/2, UV-Vis DRS Tauc plot)."], "structure": {"cell": {"a": 3.06, "b": 11.43, "c": 5.845, "beta": 116.87}, "sites": [["Cu", "2a", 0, 0, 0], ["Cu", "4e", 0.3042, 0.2493, 0.329], ["Ti", "2c", 0, 0, 0.5], ["O", "4e", 0.2447, 0.0931, 0.8057], ["O", "4e", 0.3552, 0.0891, 0.3425]], "relaxed_in": "r²SCAN+U (U = 1.4 eV on Ti)", "before_relaxation": {"source": "a calculated one from the Materials Project", "space_group": "P2_1/c", "cell": {"a": 3.09, "b": 11.552, "c": 5.901, "beta": 117.03}, "sites": [["Cu", "2a", 0, 0, 0], ["Cu", "4e", 0.307, 0.2488, 0.3269], ["Ti", "2c", 0, 0, 0.5], ["O", "4e", 0.2446, 0.0943, 0.8025], ["O", "4e", 0.3551, 0.0892, 0.3418]]}}, "notes_on_the_results": {"notes": ["Through its 6 O, Cu1 shares edges with 2 Cu and 4 Ti, and corners with 6 Cu (Cu–O–Cu 112 to 124°). Through its 2 O, Cu2 shares corners with 3 Cu (Cu–O–Cu 112 to 124°) and 3 Ti. Through its 6 O, Ti shares edges with 4 Cu and 2 Ti, and corners with 6 Cu.", "Started from a learned potential's guess instead, DFT relaxes the crystal into another form, with space group Pnnm and 11.72 Å³ per atom, which is 29 meV per atom lower. That form is antiferromagnetic, with moments of up to 0.63 μB within atomic spheres.", "Neighbours in that form: Cu1 has 6 O (4 at 1.97 and 2 at 2.57 Å). Cu2 has 2 O at 1.81 and 1.83 Å (180° apart). Ti has 6 O (4 at 1.95 and 2 at 2.01 Å) [TiO₆ octahedron, angles 82 to 98°]. O1 has 3 Cu (1 at 1.83 and 2 at 1.97 Å) and 1 Ti at 2.01 Å. O2 has 2 Cu at 1.81 and 2.57 Å and 2 Ti at 1.95 Å. The shortest Cu–Cu distance is 2.95 Å, Ti–Ti 2.95 Å and Cu–Ti 3.21 Å.", "The other values and the later notes are of the crystal, and not of that form.", "Another structure of this formula, one from the Materials Project in space group Pnnm, lies 29 meV per atom below the crystal. That structure has a formation energy of −1.624 eV per atom and 11.7 Å³ per atom, and is listed with 16 atoms in its primitive cell. On its own mesh of k-points, that structure's gap is 0.7 eV in r²SCAN+U (a full calculation may find another magnetic order, and a gap that differs by about 1 eV).", "The TiO₂ in the mixture lies 8 meV per atom below its usual form, which is in space group P4_2/mnm (COD 9001681).", "Occupations of the d shells' natural orbitals, out of 1 for each spin, with U = 1.4 eV on Ti: Ti, 0.31, 0.28, 0.20, 0.17, 0.13 in both spins.", "The crystal has moments on Cu, which has no U, and in our tests on such compounds the gap in r²SCAN+U was typically a third of HSE06's."]}, "run_times": {"relaxation_and_ground_state": ["The learned potential PET-MAD, first guess at the structure, which DFT may not use (16 atoms): 15 s on 4 vCPUs (AMD EPYC).", "r²SCAN+U single point, 7 runs (16 atoms): from 11 s (96 k-points, light settings) to 38 s (128 k-points, spin-polarised, light settings) on 4 vCPUs (AMD EPYC), summing to 2.6 min.", "r²SCAN+U single point, 31 runs (spin-polarised): from 9 s (16 atoms, 112 k-points, light settings) to 3.5 min (64 atoms, 72 k-points) on 16 vCPUs (AMD EPYC), summing to 18 min.", "r²SCAN+U relaxation, 11 runs (spin-polarised): from 13 s (16 atoms, 48 k-points, 5 steps) to 2.4 min (64 atoms, 36 k-points, 6 steps) on 16 vCPUs, summing to 12 min.", "r²SCAN+U single point with band energies, 2 runs (32 atoms, 126 k-points, spin-polarised): 71 s (bands at 27 k-points) and 2.4 min (bands at 125 k-points) on 16 vCPUs (AMD EPYC).", "Together these used 9.1 vCPU-hours."]}}